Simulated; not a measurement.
{"fragment": "Mo(HN(CH3)2)(N(CH3)2)2(NH)", "formula": "MoC6H20N4", "face": "β-Mo₂N(001)", "about": "Part of a network of reactions for the thermal atomic layer deposition of Mo2N on itself. The slab was cut from the crystal at rev-vdW-DF2's lattice (a = 4.244, c = 7.987 Å), and is 10.3 Å thick, with its lowest 67% of atoms held and Mo and N outermost. In rev-vdW-DF2 it had the lowest surface energy of 12 endings with the film's own formula, of 8 low-index faces that aren't polar, each in its smallest cell. In rev-vdW-DF2's tests of this slab with Cl, CO and an adatom, a finer k-mesh than the energies' moved an energy of adsorption by up to 0.03 eV (1.3%), a wider cell (where the site was the same) by 0.01 eV (0.4%), and more held layers by 0.01 eV (0.6%), where the percentages are of those energies' mean size. In rev-vdW-DF2 3.5% of the bulk crystal's phonon modes are imaginary, down to 125i cm⁻¹, so it may distort, though this slab didn't. By that functional's static energies this ending would take up more N wherever the film is stable, so a lone fragment here binds to a face that would probably be partly covered. Vibrations are taken on a rigid slab, so by the reduced mass the stretch of a bond to one of its N, other than H's, can be a quarter or more too low. The film is taken to be this form of the crystal, though it may grow in another, or be amorphous.", "method": "Plane-wave PAW DFT. rev-vdW-DF2 made the structures and vibrations, from starts that learned potentials proposed, and r²SCAN+rVV10, optB88-vdW and RPBE are single points on those structures. optB88-vdW is close kin to rev-vdW-DF2, so their agreement shows little, and RPBE has no dispersion, so it binds large fragments too weakly. A star marks what is adsorbed. Each fragment is alone in its cell on a clean face, where a film that grows is crowded and rough. Energies are electronic, with no zero-point energy unless they say so. The slab is Mo108N54, with its lowest 108 atoms held, in a cell of 1.62 nm² by 30 Å, with a dipole correction. Its k-mesh is 2×2 shifted for structures and 2×2 shifted for energies, which are extrapolated from a Gaussian smearing of 0.2 eV. Each energy had a search for lower electronic states. rev-vdW-DF2's also tested for a magnet, and the other methods have spin only where it found one. Free molecules and solids were relaxed in rev-vdW-DF2 too, in cells and meshes of their own, and each method has one cutoff for them and the slab. Atoms count as bonded within 1.22 times the sum of their covalent radii plus 0.1 Å, and hollows of different stacking aren't told apart. Wavenumbers are with the slab held still, so by the reduced mass the stretch of a bond to one of its atoms is too low, by up to about half where that atom is much the lighter.", "search": "The learned potential PET-MAD relaxed 112 starts, which were made by docking it at random sites. It then tried 96 changes to the lowest. Another learned potential relaxed 144 more starts. DFT relaxed 4 of the proposed structures.", "known_errors": ["Against 9 binding energies of H, O and small molecules on Ru, Rh and Ir, derived from measurements, the mean absolute error was 0.33 eV (29% of the mean size) in rev-vdW-DF2, 0.49 (43%) in r²SCAN+rVV10, 0.33 (29%) in optB88-vdW and 0.29 (25%) in RPBE. In rev-vdW-DF2, all of them were too strong. RPBE's error is mostly that of NH₃ and two alkanes, which it binds too weakly or not at all. In rev-vdW-DF2, 7 differences between them of over 0.2 eV (0.61 on average) were 25% off, and 100% had the right sign. So rev-vdW-DF2 missed our pass mark (0.2 eV and 25%, with differences under 50% off and 85% right in sign). Trends between faces are barely tested. No measured case had a halogen, a precursor or a large ligand, or was on Mo or a compound.", "In all 26 whole reactions that were checked against tabulated enthalpies (of metal halides, carbonyls and RuO₄), all four methods put the way from the gaseous precursor to the film too far uphill, by a mean 1.6 to 1.9 eV a molecule (47% to 57% of the mean size). Their spread doesn't show this error, and how it's shared among the steps is unknown.", "A random 75 early fragments were searched again, about three times as hard and from another seed. In rev-vdW-DF2 that found a state over 0.1 eV lower (3% of a mean formation energy) in 6 of them, by at most 0.8 eV. The larger ones among them had had about 50 to 65 starts on PET-MAD, where later ones have 112."], "first_starts_that_became_something_else_on_PET-MAD": {"Mo(N(CH3)2)2(NH)* + HN(CH3)2*": 24, "Mo(HN(CH3)2)(N(CH3)2)2N* + H*": 1, "Mo(HN(CH3)2)(N(CH3)2)2* + NH*": 1, "Mo(HN(CH3)2)(N(CH3)2)(NH)* + N(CH3)2*": 1}, "formation_energy_eV": {"reaction": "Mo(solid) + 6 CH4(g) + 4 NH3(g) → Mo(HN(CH3)2)(N(CH3)2)2(NH)* + 8 H2(g)", "rev-vdW-DF2": 2.19, "r²SCAN+rVV10": 2.47, "optB88-vdW": 1.81, "RPBE": 6.63, "range": "4.82 eV, 147% of their mean size (0.66 eV without RPBE)", "signs": "agree"}, "in_rev-vdW-DF2": {"bonded": "Mo to 4 Mo and 1 N; N to 1 Mo (×2); N to 2 Mo", "bonds_to_the_slab_Å": {"Mo1–N(s)": [2.03], "Mo1–Mo(s)": [2.58, 2.58, 3.04, 3.1], "N16–Mo(s)": [2.18], "N25–Mo(s)": [2.17], "N30–Mo(s)": [2.14, 2.19]}, "own_bonds_Å": {"Mo1–N6": 2.37, "C2–N6": 1.48, "N6–C8": 1.48, "Mo1–N16": 2.19, "C12–N16": 1.47, "N16–C17": 1.47, "Mo1–N25": 2.21, "C21–N25": 1.47, "N25–C26": 1.47, "Mo1–N30": 2.05}, "bader_charge_e": -0.66, "bader_charges_e": {"Mo1": 1.28, "C2": 0.31, "N6": -0.97, "C8": 0.3, "C12": 0.3, "N16": -1.06, "C17": 0.3, "C21": 0.31, "N25": -1.07, "C26": 0.29, "N30": -1.27}, "work_function_eV": {"clean": 4.16, "with_it": 2.85}, "d_band_centre_of_the_bonded_atoms_when_clean_eV": -0.31, "largest_move_of_a_slab_atom_Å": 0.4, "wavenumbers_cm-1": "68 73 78 100 122 148 163 172 174 187 192 213 226 230 246 248 251 262 274 286 291 306 313 326 355 371 432 453 458 464 499 516 573 765 816 879 901 907 974 989 992 995 1039 1050 1056 1092 1098 1102 1114 1117 1176 1179 1183 1235 1350 1362 1377 1383 1392 1393 1403 1411 1412 1413 1419 1422 1429 1436 1442 1450 1455 1458 1461 2752 2796 2854 2858 2861 2868 2910 2916 2918 2925 2925 2942 2985 3012 3019 3023 3061 3078 3327 3339", "poses_and_their_eV_above_it_on_the_structures_mesh": [["Mo to 4 Mo and 1 N; N to 1 Mo (×2); N to 2 Mo", 0.0], ["Mo to 4 Mo and 1 N; N to 1 Mo (×2); N to 2 Mo", 0.06], ["Mo to 4 Mo; N to 1 Mo (×3)", 0.23]], "structure_Å": "Mo1 0.00 0.00 1.60; C2 -0.31 -0.26 4.92; H3 -1.38 -0.18 4.70; H4 -0.04 -1.33 4.92; H5 -0.12 0.15 5.93; N6 0.47 0.43 3.89; H7 0.17 1.42 3.88; C8 1.90 0.42 4.27; H9 2.06 0.94 5.22; H10 2.23 -0.62 4.38; H11 2.51 0.89 3.49; C12 1.42 -2.58 2.64; H13 1.34 -2.65 3.75; H14 1.68 -3.61 2.29; H15 2.24 -1.91 2.37; N16 0.16 -2.14 2.04; C17 -0.89 -3.03 2.55; H18 -1.11 -2.85 3.62; H19 -1.83 -2.88 1.99; H20 -0.58 -4.09 2.44; C21 -3.15 -0.60 2.63; H22 -4.15 -0.14 2.53; H23 -3.00 -0.83 3.70; H24 -3.16 -1.55 2.07; N25 -2.13 0.31 2.09; C26 -2.36 1.62 2.72; H27 -2.35 1.56 3.83; H28 -3.35 2.03 2.42; H29 -1.60 2.35 2.39; N30 1.35 1.52 1.33; H31 1.82 2.11 2.02; Mo(s) 0.24 -1.90 -0.13; Mo(s) 0.33 2.39 -0.34; N(s) 0.25 0.24 -0.40; Mo(s) 2.43 0.37 -0.19; Mo(s) -1.94 0.32 -0.07"}, "run_times": ["a search for a fragment's poses with the learned potential PET-MAD (193 atoms): 2,916 s on 16 vCPUs (Intel Xeon).", "relaxations with a learned potential, and not DFT (193 atoms): 56 s on one shared H100.", "rev-vdW-DF2 relaxation of a slab, 5 runs (162 to 193 atoms): 446 to 1,711 s each on 16 vCPUs (AMD EPYC, Intel Xeon).", "rev-vdW-DF2 single point on a slab, with a search for lower electronic states, 3 runs (162 to 193 atoms): 199 to 755 s each on 16 vCPUs (AMD EPYC, Intel Xeon).", "r²SCAN+rVV10 single point on a slab, with a search for lower electronic states, 2 runs (162 to 193 atoms): 319 to 519 s each on 16 vCPUs (Intel Xeon).", "optB88-vdW single point on a slab, with a search for lower electronic states, 2 runs (162 to 193 atoms): 121 to 127 s each on 16 vCPUs (AMD EPYC).", "RPBE single point on a slab, with a search for lower electronic states, 2 runs (162 to 193 atoms): 101 to 111 s each on 16 vCPUs (AMD EPYC, Intel Xeon).", "rev-vdW-DF2 force constants of an adsorbate by finite differences in the DFT code, 6 runs (193 atoms): 2,180 to 4,767 s each on 16 vCPUs (AMD EPYC, Intel Xeon)."]}